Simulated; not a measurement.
{"formula": "Ba2CoF6", "space_group": "Cmce", "property": "band gap", "method": {"name": "HSE06, without phonons or spin–orbit coupling", "program": "dft", "known_error": "In our tests on 44 magnetic insulators of 3d metals, HSE06 missed the measured gap, mostly an edge of absorption, by 0.7 eV on average, and was usually too wide."}, "notes": ["The least direct gap is taken within one spin.", "Excitations within a partly filled d shell can absorb light far below this gap.", "Coordinates of k are in the reciprocal axes of the conventional cell.", "The remaining notes are on the crystal's structure and ground state.", "r²SCAN+U can choose the wrong magnetic order, or give one to a crystal that really has none."], "caution": "The crystal's structure or ground state is in some doubt; see the notes after the results.", "structure": {"cell": {"a": 7.881, "b": 10.334, "c": 7.412}, "sites": [["Ba", "8f", 0, 0.1756, 0.3911], ["Co", "4a", 0, 0, 0], ["F", "8f", 0, 0.0779, 0.7359], ["F", "16g", 0.1676, 0.1385, 0.0756]], "relaxed_in": "r²SCAN+U (U = 2.3 eV on Co)", "starting_structure": "a calculated one from the Alexandria database"}, "values": {"band_gap_eV": 5.21, "gap_type": "indirect, but nearly direct", "valence_top_at": "zone-boundary point k = (0.5, 0.5, 0)", "conduction_bottom_at": "Γ", "least_direct_gap_eV": 5.22, "least_direct_gap_at": "Γ", "sizes_of_the_largest_moments_within_atomic_spheres_μB": {"Co": 2.65}}, "ground_state": {"method": "r²SCAN+U", "program": "dft", "energy_above_hull_meV_per_atom": 30, "band_gap_eV": 4.06, "magnetic_order": "ferromagnetic", "kind_of_order_is_decided_in_this_method": false}, "notes_on_the_results": {"notes": ["Both edges belong to the minority spin.", "The remaining notes are on the crystal's structure and ground state.", "Another structure of this formula, one built by analogy with a form of Ba₂CuF₆, in space group Cmce too but with its atoms arranged differently, lies 28 meV per atom below the crystal.", "Another structure of this formula, one from the Materials Project in space group I4/mmm, lies 23 meV per atom below the crystal.", "The magnetic order is undecided, since the lowest states are too close to rank with confidence."]}, "run_times": {"this_property": ["HSE06 single point with band energies (18 atoms, 3×3×3 k-mesh, bands at 5 k-points, spin-polarised): 75 s on 16 vCPUs (AMD EPYC)."]}}